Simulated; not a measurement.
{"formula": "Ta4Nb4Rh", "space_group": "I4/mmm", "property": "plasma frequency and Fermi velocity", "method": {"name": "r²SCAN", "program": "The DFT code and BoltzTraP2 26.3.1", "known_error": "In our tests on 28 metals, its plasma frequencies missed the measured ones by 13% in the median and were mostly too high, most of all in the magnets Fe and FeSn, at 1.7 and 2.6 times the measured."}, "notes": ["BoltzTraP2 interpolated the bands from 357 irreducible k-points. The sums over the Fermi surface are at 300 K, without spin–orbit coupling. The plasma frequency is Drude's, unscreened. All electrons are taken to have one mean free path λ, which isn't calculated. Correlations that make electrons heavier are left out."], "values": {"plasma_frequency_eV": 5.22, "rms_fermi_velocity_1e5_m_per_s": 4.56, "resistivity_times_mean_free_path_1e-16_ohm_m2": 9.48, "lowest_plasma_frequency_eV": 4.41, "highest_plasma_frequency_eV": 6.56, "resistivity_times_mean_free_path_along_best_axis_1e-16_ohm_m2": 6.08, "resistivity_times_mean_free_path_along_worst_axis_1e-16_ohm_m2": 13.2}, "structure": {"cell": {"a": 9.745, "c": 3.298}, "sites": [["Ta", "8h", 0.336, 0.336, 0], ["Nb", "8i", 0.3312, 0, 0], ["Rh", "2a", 0, 0, 0]], "relaxed_in": "r²SCAN", "starting_structure": "a calculated one from the Alexandria database"}, "ground_state": {"method": "r²SCAN", "program": "dft", "energy_above_hull_meV_per_atom": 0, "magnetic_order": "none"}, "notes_on_the_results": {"notes": ["The plasma frequency is 4.41 eV in the ab plane and 6.56 along c, with a root mean square of 5.22. On their own k-mesh, these sums have 0.87 states per eV and atom at the Fermi level.", "The resistivity times λ is 13.2 × 10⁻¹⁶ Ω m² in the ab plane and 6.08 along c, with a harmonic mean of 9.48."]}, "run_times": {"this_property": ["r²SCAN single point with band energies (9 atoms, 375 k-points, bands at 78 k-points): 16 s on 4 vCPUs (AMD EPYC).", "r²SCAN single point with band energies, 4 runs (9 atoms, 375 k-points): from 11 s (bands at 134 k-points) to 15 s (bands at 320 k-points) on 16 vCPUs (AMD EPYC), summing to 49 s.", "BoltzTraP2, band interpolation and Boltzmann transport, 3 runs (9 atoms, 10 bands): from 6 s (78 irreducible k-points) to 8 s (357 irreducible k-points) on 4 vCPUs (Intel Xeon), summing to 22 s.", "Together these used 16 vCPU-minutes."]}}